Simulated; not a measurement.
{"series": "Core levels after adsorption of SiMe3(NMe2) on bare Al₂O₃", "what_changes": "its form and face", "about": "These values are gathered from the members' own records, and the series may have further members that aren't given here. A pair of members is compared in the methods that have both. The methods disagree on it if two put it in opposite orders, each by more than any stated margin, and it's otherwise too close to tell if one is within that margin. Signs are counted likewise. A percentage is null where the mean size is within the margin. Agreement between methods doesn't show that they're right.", "quantities": [{"quantity": "Si 2p3/2 binding energy from the clean face's vacuum level, in eV", "methods_and_checks": ["Plane-wave PAW DFT in VASP 6.6.1, as the difference of total energies with and without a core hole, corrected on a surface for the hole's periodic images. Each functional takes the same structure, which r²SCAN+rVV10 in our DFT code relaxed, mostly from a learned potential's proposal. Each element's binding energies are tied to one measured line, so the functionals' agreement on their size shows little, and it's their changes between members that test them. The runs have a frozen core, and on our test molecules r²SCAN's 2p shifts of Al, Si, P and S were on average 6 to 7% larger than all-electron PySCF's, by up to 0.6 eV, and some metals' were off by as large a share or more. A small shift whose initial- and final-state parts nearly cancel can be off by a larger one. A member with unlike atoms of an element gives the sort that its note names. Unless the quantity names an element, that atom can be of another element from one member to the next, as the one that binds comes first. Outside metals each face has its own zero, its vacuum level, so a change of binding energy between faces includes that of their potentials, and spectra wouldn't show it as it stands. Members can differ in their site and coverage, and their own records have the known errors."], "members": [{"member": "bare α-Al₂O₃(0001)", "note": "2p3/2 of Si in SiMe3(NMe2), bonded to N and 3 C; its sort is unchecked against measurements", "r²SCAN": 106.2, "HSE06": 106.24, "PBEsol": 106.17}, {"member": "bare amorphous Al₂O₃", "note": "2p3/2 of Si in SiMe3(NMe2), bonded to N and 3 C; its sort is unchecked against measurements", "r²SCAN": 106.92, "HSE06": 106.97, "PBEsol": 106.85}], "agreement": {"margin": 0.1, "all methods": {"on_each_member's_sign": {"agree": 2, "disagree": 0}, "on_each_pair's_order": {"agree": 1, "disagree": 0}}, "HSE06 against r²SCAN": {"on_each_member's_sign": {"agree": 2, "disagree": 0}, "on_each_pair's_order": {"agree": 1, "disagree": 0}, "mean_difference": 0.045, "mean_absolute_difference_as_percent_of_the_mean_size": 0.0, "mean_absolute_difference_in_changes_between_members_as_percent_of_their_mean_size": 1.4}, "PBEsol against r²SCAN": {"on_each_member's_sign": {"agree": 2, "disagree": 0}, "on_each_pair's_order": {"agree": 1, "disagree": 0}, "mean_difference": -0.05, "mean_absolute_difference_as_percent_of_the_mean_size": 0.0, "mean_absolute_difference_in_changes_between_members_as_percent_of_their_mean_size": 5.6}}}, {"quantity": "shift from free SiMe3(NMe2)'s Si bonded to N and 3 C, in eV", "methods_and_checks": ["Plane-wave PAW DFT in VASP 6.6.1, as the difference of total energies with and without a core hole, corrected on a surface for the hole's periodic images. Each functional takes the same structure, which r²SCAN+rVV10 in our DFT code relaxed, mostly from a learned potential's proposal. Each element's binding energies are tied to one measured line, so the functionals' agreement on their size shows little, and it's their changes between members that test them. The runs have a frozen core, and on our test molecules r²SCAN's 2p shifts of Al, Si, P and S were on average 6 to 7% larger than all-electron PySCF's, by up to 0.6 eV, and some metals' were off by as large a share or more. A small shift whose initial- and final-state parts nearly cancel can be off by a larger one. A member with unlike atoms of an element gives the sort that its note names. Unless the quantity names an element, that atom can be of another element from one member to the next, as the one that binds comes first. Outside metals each face has its own zero, its vacuum level, so a change of binding energy between faces includes that of their potentials, and spectra wouldn't show it as it stands. Members can differ in their site and coverage, and their own records have the known errors."], "members": [{"member": "bare α-Al₂O₃(0001)", "note": "2p3/2 of Si in SiMe3(NMe2), bonded to N and 3 C; counted from free SiMe3(NMe2)'s Si bonded to N and 3 C; its sort is unchecked against measurements", "r²SCAN": 0.35, "HSE06": 0.36, "PBEsol": 0.32}, {"member": "bare amorphous Al₂O₃", "note": "2p3/2 of Si in SiMe3(NMe2), bonded to N and 3 C; counted from free SiMe3(NMe2)'s Si bonded to N and 3 C; its sort is unchecked against measurements", "r²SCAN": 1.06, "HSE06": 1.09, "PBEsol": 0.99}], "agreement": {"margin": 0.1, "all methods": {"on_each_member's_sign": {"agree": 2, "disagree": 0}, "on_each_pair's_order": {"agree": 1, "disagree": 0}}, "HSE06 against r²SCAN": {"on_each_member's_sign": {"agree": 2, "disagree": 0}, "on_each_pair's_order": {"agree": 1, "disagree": 0}, "mean_difference": 0.02, "mean_absolute_difference_as_percent_of_the_mean_size": 2.8, "mean_absolute_difference_in_changes_between_members_as_percent_of_their_mean_size": 2.8}, "PBEsol against r²SCAN": {"on_each_member's_sign": {"agree": 2, "disagree": 0}, "on_each_pair's_order": {"agree": 1, "disagree": 0}, "mean_difference": -0.05, "mean_absolute_difference_as_percent_of_the_mean_size": 7.1, "mean_absolute_difference_in_changes_between_members_as_percent_of_their_mean_size": 5.6}}}, {"quantity": "N 1s binding energy from the clean face's vacuum level, in eV", "methods_and_checks": ["Plane-wave PAW DFT in VASP 6.6.1, as the difference of total energies with and without a core hole, corrected on a surface for the hole's periodic images. Each functional takes the same structure, which r²SCAN+rVV10 in our DFT code relaxed, mostly from a learned potential's proposal. Each element's binding energies are tied to one measured line, so the functionals' agreement on their size shows little, and it's their changes between members that test them. The runs have a frozen core, and on our test molecules r²SCAN's 2p shifts of Al, Si, P and S were on average 6 to 7% larger than all-electron PySCF's, by up to 0.6 eV, and some metals' were off by as large a share or more. A small shift whose initial- and final-state parts nearly cancel can be off by a larger one. A member with unlike atoms of an element gives the sort that its note names. Unless the quantity names an element, that atom can be of another element from one member to the next, as the one that binds comes first. Outside metals each face has its own zero, its vacuum level, so a change of binding energy between faces includes that of their potentials, and spectra wouldn't show it as it stands. Members can differ in their site and coverage, and their own records have the known errors."], "members": [{"member": "bare α-Al₂O₃(0001)", "note": "1s of N in SiMe3(NMe2), bonded to 2 C and Si, and to Al of the surface; its sort is unchecked against measurements", "r²SCAN": 404.9, "HSE06": 404.97, "PBEsol": 405.02}, {"member": "bare amorphous Al₂O₃", "note": "1s of N in SiMe3(NMe2), bonded to 2 C and Si, and to Al of the surface; its sort is unchecked against measurements", "r²SCAN": 405.51, "HSE06": 405.62, "PBEsol": 405.59}], "agreement": {"margin": 0.1, "all methods": {"on_each_member's_sign": {"agree": 2, "disagree": 0}, "on_each_pair's_order": {"agree": 1, "disagree": 0}}, "HSE06 against r²SCAN": {"on_each_member's_sign": {"agree": 2, "disagree": 0}, "on_each_pair's_order": {"agree": 1, "disagree": 0}, "mean_difference": 0.09, "mean_absolute_difference_as_percent_of_the_mean_size": 0.0, "mean_absolute_difference_in_changes_between_members_as_percent_of_their_mean_size": 6.6}, "PBEsol against r²SCAN": {"on_each_member's_sign": {"agree": 2, "disagree": 0}, "on_each_pair's_order": {"agree": 1, "disagree": 0}, "mean_difference": 0.1, "mean_absolute_difference_as_percent_of_the_mean_size": 0.0, "mean_absolute_difference_in_changes_between_members_as_percent_of_their_mean_size": 6.6}}}, {"quantity": "shift from free SiMe3(NMe2)'s N bonded to 2 C and Si, in eV", "methods_and_checks": ["Plane-wave PAW DFT in VASP 6.6.1, as the difference of total energies with and without a core hole, corrected on a surface for the hole's periodic images. Each functional takes the same structure, which r²SCAN+rVV10 in our DFT code relaxed, mostly from a learned potential's proposal. Each element's binding energies are tied to one measured line, so the functionals' agreement on their size shows little, and it's their changes between members that test them. The runs have a frozen core, and on our test molecules r²SCAN's 2p shifts of Al, Si, P and S were on average 6 to 7% larger than all-electron PySCF's, by up to 0.6 eV, and some metals' were off by as large a share or more. A small shift whose initial- and final-state parts nearly cancel can be off by a larger one. A member with unlike atoms of an element gives the sort that its note names. Unless the quantity names an element, that atom can be of another element from one member to the next, as the one that binds comes first. Outside metals each face has its own zero, its vacuum level, so a change of binding energy between faces includes that of their potentials, and spectra wouldn't show it as it stands. Members can differ in their site and coverage, and their own records have the known errors."], "members": [{"member": "bare α-Al₂O₃(0001)", "note": "1s of N in SiMe3(NMe2), bonded to 2 C and Si, and to Al of the surface; counted from free SiMe3(NMe2)'s N bonded to 2 C and Si; its sort is unchecked against measurements", "r²SCAN": 1.17, "HSE06": 1.2, "PBEsol": 1.13}, {"member": "bare amorphous Al₂O₃", "note": "1s of N in SiMe3(NMe2), bonded to 2 C and Si, and to Al of the surface; counted from free SiMe3(NMe2)'s N bonded to 2 C and Si; its sort is unchecked against measurements", "r²SCAN": 1.78, "HSE06": 1.85, "PBEsol": 1.71}], "agreement": {"margin": 0.1, "all methods": {"on_each_member's_sign": {"agree": 2, "disagree": 0}, "on_each_pair's_order": {"agree": 1, "disagree": 0}}, "HSE06 against r²SCAN": {"on_each_member's_sign": {"agree": 2, "disagree": 0}, "on_each_pair's_order": {"agree": 1, "disagree": 0}, "mean_difference": 0.05, "mean_absolute_difference_as_percent_of_the_mean_size": 3.4, "mean_absolute_difference_in_changes_between_members_as_percent_of_their_mean_size": 6.6}, "PBEsol against r²SCAN": {"on_each_member's_sign": {"agree": 2, "disagree": 0}, "on_each_pair's_order": {"agree": 1, "disagree": 0}, "mean_difference": -0.055, "mean_absolute_difference_as_percent_of_the_mean_size": 3.7, "mean_absolute_difference_in_changes_between_members_as_percent_of_their_mean_size": 4.9}}}, {"quantity": "C 1s binding energy from the clean face's vacuum level, in eV", "methods_and_checks": ["Plane-wave PAW DFT in VASP 6.6.1, as the difference of total energies with and without a core hole, corrected on a surface for the hole's periodic images. Each functional takes the same structure, which r²SCAN+rVV10 in our DFT code relaxed, mostly from a learned potential's proposal. Each element's binding energies are tied to one measured line, so the functionals' agreement on their size shows little, and it's their changes between members that test them. The runs have a frozen core, and on our test molecules r²SCAN's 2p shifts of Al, Si, P and S were on average 6 to 7% larger than all-electron PySCF's, by up to 0.6 eV, and some metals' were off by as large a share or more. A small shift whose initial- and final-state parts nearly cancel can be off by a larger one. A member with unlike atoms of an element gives the sort that its note names. Unless the quantity names an element, that atom can be of another element from one member to the next, as the one that binds comes first. Outside metals each face has its own zero, its vacuum level, so a change of binding energy between faces includes that of their potentials, and spectra wouldn't show it as it stands. Members can differ in their site and coverage, and their own records have the known errors."], "members": [{"member": "bare α-Al₂O₃(0001)", "note": "1s of C in SiMe3(NMe2), bonded to 3 H and N; its sort is unchecked against measurements", "r²SCAN": 291.05, "HSE06": 291.08, "PBEsol": 291.0}, {"member": "bare amorphous Al₂O₃", "note": "1s of C in SiMe3(NMe2), bonded to 3 H and N; its sort is unchecked against measurements", "r²SCAN": 291.77, "HSE06": 291.82, "PBEsol": 291.68}], "agreement": {"margin": 0.1, "all methods": {"on_each_member's_sign": {"agree": 2, "disagree": 0}, "on_each_pair's_order": {"agree": 1, "disagree": 0}}, "HSE06 against r²SCAN": {"on_each_member's_sign": {"agree": 2, "disagree": 0}, "on_each_pair's_order": {"agree": 1, "disagree": 0}, "mean_difference": 0.04, "mean_absolute_difference_as_percent_of_the_mean_size": 0.0, "mean_absolute_difference_in_changes_between_members_as_percent_of_their_mean_size": 2.8}, "PBEsol against r²SCAN": {"on_each_member's_sign": {"agree": 2, "disagree": 0}, "on_each_pair's_order": {"agree": 1, "disagree": 0}, "mean_difference": -0.07, "mean_absolute_difference_as_percent_of_the_mean_size": 0.0, "mean_absolute_difference_in_changes_between_members_as_percent_of_their_mean_size": 5.6}}}, {"quantity": "shift from free SiMe3(NMe2)'s C bonded to 3 H and N, in eV", "methods_and_checks": ["Plane-wave PAW DFT in VASP 6.6.1, as the difference of total energies with and without a core hole, corrected on a surface for the hole's periodic images. Each functional takes the same structure, which r²SCAN+rVV10 in our DFT code relaxed, mostly from a learned potential's proposal. Each element's binding energies are tied to one measured line, so the functionals' agreement on their size shows little, and it's their changes between members that test them. The runs have a frozen core, and on our test molecules r²SCAN's 2p shifts of Al, Si, P and S were on average 6 to 7% larger than all-electron PySCF's, by up to 0.6 eV, and some metals' were off by as large a share or more. A small shift whose initial- and final-state parts nearly cancel can be off by a larger one. A member with unlike atoms of an element gives the sort that its note names. Unless the quantity names an element, that atom can be of another element from one member to the next, as the one that binds comes first. Outside metals each face has its own zero, its vacuum level, so a change of binding energy between faces includes that of their potentials, and spectra wouldn't show it as it stands. Members can differ in their site and coverage, and their own records have the known errors."], "members": [{"member": "bare α-Al₂O₃(0001)", "note": "1s of C in SiMe3(NMe2), bonded to 3 H and N; counted from free SiMe3(NMe2)'s C bonded to 3 H and N; its sort is unchecked against measurements", "r²SCAN": -0.11, "HSE06": -0.09, "PBEsol": -0.14}, {"member": "bare amorphous Al₂O₃", "note": "1s of C in SiMe3(NMe2), bonded to 3 H and N; counted from free SiMe3(NMe2)'s C bonded to 3 H and N; its sort is unchecked against measurements", "r²SCAN": 0.61, "HSE06": 0.65, "PBEsol": 0.54}], "agreement": {"margin": 0.1, "all methods": {"on_each_member's_sign": {"agree": 1, "disagree": 0, "too_close_to_tell": 1}, "on_each_pair's_order": {"agree": 1, "disagree": 0}}, "HSE06 against r²SCAN": {"on_each_member's_sign": {"agree": 1, "disagree": 0, "too_close_to_tell": 1}, "on_each_pair's_order": {"agree": 1, "disagree": 0}, "mean_difference": 0.03, "mean_absolute_difference_as_percent_of_the_mean_size": 8.3, "mean_absolute_difference_in_changes_between_members_as_percent_of_their_mean_size": 2.8}, "PBEsol against r²SCAN": {"on_each_member's_sign": {"agree": 2, "disagree": 0}, "on_each_pair's_order": {"agree": 1, "disagree": 0}, "mean_difference": -0.05, "mean_absolute_difference_as_percent_of_the_mean_size": 13.9, "mean_absolute_difference_in_changes_between_members_as_percent_of_their_mean_size": 5.6}}}, {"quantity": "shift from free SiMe3(NMe2)'s C bonded to 3 H and Si, in eV", "methods_and_checks": ["Plane-wave PAW DFT in VASP 6.6.1, as the difference of total energies with and without a core hole, corrected on a surface for the hole's periodic images. Each functional takes the same structure, which r²SCAN+rVV10 in our DFT code relaxed, mostly from a learned potential's proposal. Each element's binding energies are tied to one measured line, so the functionals' agreement on their size shows little, and it's their changes between members that test them. The runs have a frozen core, and on our test molecules r²SCAN's 2p shifts of Al, Si, P and S were on average 6 to 7% larger than all-electron PySCF's, by up to 0.6 eV, and some metals' were off by as large a share or more. A small shift whose initial- and final-state parts nearly cancel can be off by a larger one. A member with unlike atoms of an element gives the sort that its note names. Unless the quantity names an element, that atom can be of another element from one member to the next, as the one that binds comes first. Outside metals each face has its own zero, its vacuum level, so a change of binding energy between faces includes that of their potentials, and spectra wouldn't show it as it stands. Members can differ in their site and coverage, and their own records have the known errors."], "members": [{"member": "bare α-Al₂O₃(0001)", "note": "1s of C in SiMe3(NMe2), bonded to 3 H and Si; counted from free SiMe3(NMe2)'s C bonded to 3 H and Si; its sort is unchecked against measurements", "r²SCAN": -0.25, "HSE06": -0.25, "PBEsol": -0.29}, {"member": "bare amorphous Al₂O₃", "note": "1s of C in SiMe3(NMe2), bonded to 3 H and Si; counted from free SiMe3(NMe2)'s C bonded to 3 H and Si; its sort is unchecked against measurements", "r²SCAN": 0.59, "HSE06": 0.61, "PBEsol": 0.52}], "agreement": {"margin": 0.1, "all methods": {"on_each_member's_sign": {"agree": 2, "disagree": 0}, "on_each_pair's_order": {"agree": 1, "disagree": 0}}, "HSE06 against r²SCAN": {"on_each_member's_sign": {"agree": 2, "disagree": 0}, "on_each_pair's_order": {"agree": 1, "disagree": 0}, "mean_difference": 0.01, "mean_absolute_difference_as_percent_of_the_mean_size": 2.4, "mean_absolute_difference_in_changes_between_members_as_percent_of_their_mean_size": 2.4}, "PBEsol against r²SCAN": {"on_each_member's_sign": {"agree": 2, "disagree": 0}, "on_each_pair's_order": {"agree": 1, "disagree": 0}, "mean_difference": -0.055, "mean_absolute_difference_as_percent_of_the_mean_size": 13.1, "mean_absolute_difference_in_changes_between_members_as_percent_of_their_mean_size": 3.6}}}, {"quantity": "shift from the substrate's own line, of a surface atom that the species has changed, in eV", "methods_and_checks": ["Plane-wave PAW DFT in VASP 6.6.1, as the difference of total energies with and without a core hole, corrected on a surface for the hole's periodic images. Each functional takes the same structure, which r²SCAN+rVV10 in our DFT code relaxed, mostly from a learned potential's proposal. Each element's binding energies are tied to one measured line, so the functionals' agreement on their size shows little, and it's their changes between members that test them. The runs have a frozen core, and on our test molecules r²SCAN's 2p shifts of Al, Si, P and S were on average 6 to 7% larger than all-electron PySCF's, by up to 0.6 eV, and some metals' were off by as large a share or more. A small shift whose initial- and final-state parts nearly cancel can be off by a larger one. A member with unlike atoms of an element gives the sort that its note names. Unless the quantity names an element, that atom can be of another element from one member to the next, as the one that binds comes first. Outside metals each face has its own zero, its vacuum level, so a change of binding energy between faces includes that of their potentials, and spectra wouldn't show it as it stands. Members can differ in their site and coverage, and their own records have the known errors."], "members": [{"member": "bare α-Al₂O₃(0001)", "note": "2p3/2 of surface Al bonded to 3 O, and to N of the species; its sort is unchecked against measurements", "r²SCAN": -0.55, "HSE06": -0.5, "PBEsol": -0.44}, {"member": "bare amorphous Al₂O₃", "note": "2p3/2 of surface Al bonded to 3 O, and to N of the species; its sort is unchecked against measurements", "r²SCAN": -1.0, "HSE06": -0.99, "PBEsol": -0.91}], "agreement": {"margin": 0.1, "all methods": {"on_each_member's_sign": {"agree": 2, "disagree": 0}, "on_each_pair's_order": {"agree": 1, "disagree": 0}}, "HSE06 against r²SCAN": {"on_each_member's_sign": {"agree": 2, "disagree": 0}, "on_each_pair's_order": {"agree": 1, "disagree": 0}, "mean_difference": 0.03, "mean_absolute_difference_as_percent_of_the_mean_size": 3.9, "mean_absolute_difference_in_changes_between_members_as_percent_of_their_mean_size": 8.9}, "PBEsol against r²SCAN": {"on_each_member's_sign": {"agree": 2, "disagree": 0}, "on_each_pair's_order": {"agree": 1, "disagree": 0}, "mean_difference": 0.1, "mean_absolute_difference_as_percent_of_the_mean_size": 12.9, "mean_absolute_difference_in_changes_between_members_as_percent_of_their_mean_size": 4.4}}}]}